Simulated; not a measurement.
{"formula": "CoNi3Si4", "space_group": "P2_1/m", "property": "dilute substitutional solute", "of": {"solute": "B", "on_the_site_of": "Si"}, "method": {"name": "r²SCAN supercell, relaxed in a fixed cell and corrected for its strain", "program": "dft", "known_error": "In pure non-magnetic metals, plain r²SCAN missed 22 measured heats of solution by 0.13 eV on average and up to 0.5, 32 changes of volume by 0.6 Å³ and up to 3.8, with transition metals' the worst, and 18 bindings with a vacancy by 0.07 eV and up to 0.2, and all three heats at saturation were 0.3 to 0.7 eV too high; no compound was checked."}, "notes": ["No site between the atoms was calculated, and B usually prefers one in a metal. Each relaxation kept its starting symmetry, so a lower form with less would have been missed. Zero-point motion and the entropy of vibrations are left out.", "An element's sites are numbered in the order in which the structure lists them.", "The remaining notes are on the crystal's structure and ground state.", "r²SCAN puts the magnetic metals Cr, Fe and Co too low in energy beside many of their compounds, so one that has been made can seem unstable, most of all where that element is among its competing phases."], "structure": {"cell": {"a": 5.123, "b": 3.259, "c": 11.304, "beta": 90.16}, "sites": [["Co", "2e", 0.0051, 0.25, 0.1546], ["Ni", "2e", 0.0079, 0.25, 0.654], ["Ni", "2e", 0.506, 0.25, 0.0947], ["Ni", "2e", 0.507, 0.25, 0.5963], ["Si", "2e", 0.1712, 0.25, 0.9612], ["Si", "2e", 0.1805, 0.25, 0.4609], ["Si", "2e", 0.6812, 0.25, 0.2866], ["Si", "2e", 0.691, 0.25, 0.7926]], "relaxed_in": "r²SCAN", "starting_structure": "an ordered model of a disordered alloy, made by putting other elements into a structure from the Materials Project or the Crystallography Open Database and relaxing it with the learned potential PET-OMat"}, "values": {"replaces": "Si", "site": ["Si", "2e", 0.1805, 0.25, 0.4609], "heat_of_solution_from_its_element_eV": 1.02, "chemical_potential_of_the_replaced_atom_for_that_heat_from_its_element_eV": -0.31, "heat_of_solution_at_saturation_eV": 1.02, "change_of_volume_Å3_per_solute_atom": -6.7}, "ground_state": {"method": "r²SCAN", "program": "dft", "energy_above_hull_meV_per_atom": 9, "magnetic_order": "none"}, "notes_on_the_results": {"notes": ["One atom of B took the place of one of Si in a supercell of 96 atoms that repeats every 10.2 Å, and the atoms were relaxed in the fixed cell. Each of four unlike sites was calculated.", "Its heat of solution on Si2 is 1.02 eV, counted from α-rhombohedral B (space group R-3m). That is for the growth of the host that favours the solute most, with a chemical potential, counted from the element at 0 K, of −0.31 eV for Si, in equilibrium with solid CoSi from the Materials Project and solid Ni₂Si from the Materials Project. It would be 1.04 eV on Si4, 1.07 eV on Si3 and 1.11 eV on Si1. None of the compounds of B that were calculated would form first in that growth, so the heat at saturation is the same. The higher that is, the less dissolves there. The other elements' sites weren't calculated, and may be cheaper.", "Relaxing moves the nearest atoms: 6 Ni by 0.02 to 0.20 Å inwards; 2 Si by 0.07 Å inwards on average. By the cell's stress and the host's bulk modulus, each atom of B would shrink the crystal by 6.7 Å³, or 57% of a mean atom's volume. For the fixed cell's strain, 0.02 eV has been taken off its energy there. No moment was put on the solute."]}, "run_times": {"this_property": ["Choice of a supercell: 2 s on 16 vCPUs (Intel Xeon).", "r²SCAN single point, 11 runs: from 29 s (16 atoms, 864 k-points) to 9.8 min (96 atoms, 144 k-points) on 16 vCPUs (AMD EPYC), summing to 50 min.", "r²SCAN relaxation in a fixed cell, 8 runs (96 atoms, 3×3×3 k-mesh): from 2.4 min (4 steps) to 3.8 min (6 steps) on 16 vCPUs (AMD EPYC), summing to 25 min.", "Together these used 20 vCPU-hours.", "Its runs, timed or not, include those on the perfect crystal, but not any shared ones behind its elements' energies and its competing phases."]}}